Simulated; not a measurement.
{"material": "amorphous Hf₀.₈Mg₀.₂O₁.₈ on monolayer MoS₂", "family": "amorphous insulators on monolayer channels", "design": {"channel": "MoS2", "host": "Hf", "guest": "Mg", "share": 0.2, "nitrogen": 0}, "what": "one cell of amorphous Hf₀.₈Mg₀.₂O₁.₈", "formula": "Hf28Mg7O63", "method": "Quenched from the melt with the learned potential PET-MAD, which also gave the vibrations, and relaxed with its cell in r²SCAN (our DFT code). The gap with vibrations is from one snapshot, so its difference from the gap at rest is noisy. A gap is at Γ. It passes over one filled level for every 20 anions, and up to as many empty ones that are spread over fewer than ten atoms. The optical permittivity is from r²SCAN in VASP.", "check_against_measurements": {"summary": "This method failed its check, against 20 barriers for holes by photoemission on MoS₂ and WS₂ of one or more layers. A change of insulator was 1.31 eV off (root mean square), where 0.5 was allowed and predicting no change gives 1.28. The values were 1.0 eV off, and the worst, one each of TiO₂ and ZnO, 2.5 eV. Three changes of channel on silica were 0.95 eV off, against 0.57. Six conduction edges by internal photoemission were from 0.4 eV too low to 1.4 eV too high. These figures are from before hydrogen was tethered to the anions in the melt. The channel's gap, which the barrier for electrons subtracts, is unchecked, as are the density, the permittivity and the bonds.", "properties": {}}, "caveats": ["By our own rule, a cell is partly crystallised if its cations' strongest Bragg peak is over half a perfect crystal's. Glassy ones have 0.15 to 0.4 of it, and some lie between.", "The hybrid's gaps of these glasses can miss those of real films by about 2 eV either way. Silica's is 9.9 eV against a measured 8.9 (Afanas'ev and Stesmans, 2000)."], "quench_ps": 13.8, "partly_crystallised": false, "density_g_cm3": 7.999, "optical_permittivity_zz": 3.808, "gap_ev": {"r2scan": 4.66, "hse06": 5.727, "dielectric_dependent_pbe0": 6.595, "dielectric_dependent_pbe0_with_vibrations": 6.156}, "cations": {"Hf": {"anions_around": 6.071, "median_bond_angstrom": 2.085}, "Mg": {"anions_around": 4.714, "median_bond_angstrom": 2.033}}, "largest_force_left_ev_angstrom": 0.033, "structure_from_learned_potential": {"lattice_angstrom": [[10.847, 0.0, 0.0], [0.0, 10.847, 0.0], [0.0, 0.0, 10.847]], "sites_fractional": [["O", 0.3748, 0.4778, 0.8695], ["Hf", 0.2266, 0.7921, 0.8044], ["Hf", 0.8865, 0.2594, 0.5604], ["Hf", 0.1933, 0.3169, 0.485], ["O", 0.0866, 0.0455, 0.2837], ["O", 0.5687, 0.3852, 0.3838], ["O", 0.5323, 0.7071, 0.306], ["Hf", 0.6299, 0.0954, 0.164], ["Hf", 0.9529, 0.1781, 0.283], ["Mg", 0.6719, 0.8649, 0.9586], ["O", 0.653, 0.5004, 0.8434], ["O", 0.7317, 0.2946, 0.649], ["Hf", 0.0851, 0.478, 0.7484], ["Hf", 0.3225, 0.5273, 0.048], ["O", 0.7607, 0.6149, 0.3254], ["O", 0.504, 0.2732, 0.6251], ["O", 0.8498, 0.6937, 0.9449], ["O", 0.4689, 0.6536, 0.9849], ["Hf", 0.44, 0.3267, 0.2389], ["O", 0.8803, 0.3561, 0.2361], ["Hf", 0.8719, 0.1373, 0.9685], ["Hf", 0.6807, 0.8121, 0.3333], ["O", 0.0334, 0.3098, 0.6719], ["O", 0.6957, 0.5946, 0.6051], ["O", 0.4737, 0.0251, 0.752], ["Mg", 0.1971, 0.9716, 0.5347], ["O", 0.3967, 0.7503, 0.7146], ["O", 0.8232, 0.1223, 0.1496], ["O", 0.2663, 0.0867, 0.0587], ["Hf", 0.1891, 0.2422, 0.9984], ["O", 0.2389, 0.4068, 0.6544], ["O", 0.0267, 0.2935, 0.4206], ["Hf", 0.9957, 0.8466, 0.3479], ["O", 0.2258, 0.4908, 0.426], ["O", 0.6269, 0.2964, 0.1517], ["O", 0.3526, 0.9093, 0.1944], ["Hf", 0.1603, 0.6109, 0.2978], ["O", 0.8596, 0.3524, 0.9852], ["O", 0.3202, 0.981, 0.4124], ["O", 0.2706, 0.1974, 0.827], ["O", 0.6653, 0.7816, 0.1227], ["Hf", 0.1098, 0.1262, 0.7285], ["O", 0.0252, 0.9321, 0.5055], ["O", 0.5681, 0.0125, 0.0122], ["O", 0.826, 0.9656, 0.9394], ["Hf", 0.4137, 0.0634, 0.922], ["O", 0.4575, 0.1424, 0.2157], ["O", 0.9781, 0.592, 0.1739], ["Hf", 0.3922, 0.3355, 0.7529], ["O", 0.9302, 0.5458, 0.673], ["O", 0.7126, 0.5225, 0.1073], ["Mg", 0.6233, 0.1592, 0.7273], ["O", 0.1051, 0.4162, 0.9283], ["O", 0.3084, 0.6741, 0.1901], ["O", 0.465, 0.4916, 0.1696], ["O", 0.1187, 0.7969, 0.2247], ["O", 0.691, 0.994, 0.6511], ["O", 0.1705, 0.6391, 0.7091], ["Hf", 0.7222, 0.4355, 0.2779], ["O", 0.8898, 0.8041, 0.7212], ["O", 0.6391, 0.9834, 0.2992], ["O", 0.7241, 0.1974, 0.885], ["O", 0.2659, 0.7206, 0.4428], ["O", 0.1731, 0.4777, 0.1646], ["Hf", 0.8519, 0.6057, 0.5052], ["Hf", 0.5447, 0.8775, 0.6669], ["Hf", 0.8234, 0.6791, 0.1214], ["Mg", 0.7865, 0.645, 0.7747], ["O", 0.3437, 0.8913, 0.9263], ["Hf", 0.279, 0.0718, 0.2585], ["Mg", 0.9401, 0.8394, 0.89], ["O", 0.5039, 0.2517, 0.8839], ["Hf", 0.9955, 0.4262, 0.0975], ["O", 0.1743, 0.9488, 0.7133], ["Hf", 0.2352, 0.8169, 0.0751], ["O", 0.855, 0.835, 0.2355], ["Hf", 0.6159, 0.4186, 0.5677], ["O", 0.3332, 0.3277, 0.0758], ["O", 0.9316, 0.1005, 0.6723], ["Hf", 0.3909, 0.8126, 0.3552], ["O", 0.0449, 0.1474, 0.9034], ["O", 0.2292, 0.6681, 0.9591], ["O", 0.105, 0.8582, 0.9425], ["O", 0.2918, 0.254, 0.3382], ["O", 0.4639, 0.5063, 0.6489], ["O", 0.8121, 0.8051, 0.4738], ["Mg", 0.2978, 0.5911, 0.5762], ["O", 0.0595, 0.2488, 0.1306], ["O", 0.5332, 0.8455, 0.4872], ["O", 0.0113, 0.6689, 0.4119], ["Hf", 0.8627, 0.9356, 0.6074], ["Hf", 0.6746, 0.3625, 0.964], ["Hf", 0.5035, 0.6152, 0.8128], ["O", 0.2039, 0.1516, 0.5717], ["O", 0.8022, 0.4236, 0.4635], ["O", 0.848, 0.1341, 0.429], ["O", 0.6282, 0.7685, 0.8002], ["Mg", 0.5474, 0.6467, 0.1405]]}, "structure_after_r2scan": {"lattice_angstrom": [[11.022, -0.197, -0.163], [-0.197, 10.817, 0.152], [-0.163, 0.152, 10.761]], "sites_fractional": [["O", 0.3688, 0.4804, 0.8725], ["Hf", 0.2254, 0.7882, 0.805], ["Hf", 0.8875, 0.2589, 0.5536], ["Hf", 0.1924, 0.3133, 0.4855], ["O", 0.0843, 0.0441, 0.2823], ["O", 0.5761, 0.3853, 0.3885], ["O", 0.5353, 0.7143, 0.306], ["Hf", 0.626, 0.0987, 0.1704], ["Hf", 0.9512, 0.173, 0.2799], ["Mg", 0.6707, 0.8746, 0.959], ["O", 0.6454, 0.5001, 0.8426], ["O", 0.7365, 0.2926, 0.6402], ["Hf", 0.0901, 0.4738, 0.7439], ["Hf", 0.3178, 0.528, 0.0525], ["O", 0.7623, 0.6138, 0.3181], ["O", 0.5081, 0.2782, 0.6409], ["O", 0.8539, 0.6909, 0.9401], ["O", 0.4661, 0.6562, 0.9886], ["Hf", 0.4416, 0.3249, 0.2454], ["O", 0.8815, 0.3518, 0.2324], ["Hf", 0.8684, 0.1428, 0.9664], ["Hf", 0.6915, 0.8094, 0.3161], ["O", 0.0394, 0.3086, 0.6606], ["O", 0.7062, 0.5914, 0.6025], ["O", 0.4813, 0.0331, 0.7625], ["Mg", 0.1944, 0.9731, 0.5374], ["O", 0.3951, 0.7555, 0.7255], ["O", 0.8155, 0.1206, 0.1464], ["O", 0.2586, 0.0831, 0.0616], ["Hf", 0.1841, 0.2383, 0.9987], ["O", 0.2445, 0.4036, 0.6555], ["O", 0.0287, 0.2836, 0.4151], ["Hf", 0.0021, 0.8506, 0.3422], ["O", 0.2177, 0.4884, 0.4267], ["O", 0.6268, 0.2978, 0.1587], ["O", 0.3538, 0.9128, 0.1979], ["Hf", 0.1579, 0.6125, 0.2969], ["O", 0.8567, 0.3559, 0.9794], ["O", 0.3133, 0.9756, 0.4157], ["O", 0.2709, 0.1968, 0.8318], ["O", 0.6716, 0.7778, 0.1175], ["Hf", 0.1086, 0.1211, 0.7285], ["O", 0.0227, 0.9342, 0.5033], ["O", 0.567, 0.0132, 0.0199], ["O", 0.8269, 0.9689, 0.9348], ["Hf", 0.4135, 0.0675, 0.9279], ["O", 0.4557, 0.1413, 0.2184], ["O", 0.9765, 0.5886, 0.1729], ["Hf", 0.3938, 0.3391, 0.761], ["O", 0.9387, 0.544, 0.6699], ["O", 0.7111, 0.5195, 0.104], ["Mg", 0.6298, 0.1576, 0.7207], ["O", 0.1055, 0.4146, 0.9264], ["O", 0.3045, 0.6737, 0.1895], ["O", 0.4601, 0.4928, 0.1769], ["O", 0.1231, 0.8004, 0.2246], ["O", 0.6915, 0.9957, 0.6474], ["O", 0.1764, 0.6357, 0.7042], ["Hf", 0.7298, 0.4311, 0.2789], ["O", 0.884, 0.8077, 0.7144], ["O", 0.6404, 0.9795, 0.3035], ["O", 0.7174, 0.1979, 0.8843], ["O", 0.2711, 0.7134, 0.4396], ["O", 0.1681, 0.4774, 0.1657], ["Hf", 0.8599, 0.6071, 0.5037], ["Hf", 0.5412, 0.8851, 0.6744], ["Hf", 0.8271, 0.6756, 0.1158], ["Mg", 0.7822, 0.6491, 0.7719], ["O", 0.3405, 0.896, 0.9273], ["Hf", 0.2786, 0.07, 0.2609], ["Mg", 0.9383, 0.8454, 0.8849], ["O", 0.4997, 0.2604, 0.9065], ["Hf", 0.9953, 0.425, 0.0937], ["O", 0.1693, 0.9465, 0.7157], ["Hf", 0.2357, 0.8194, 0.0752], ["O", 0.8635, 0.835, 0.2246], ["Hf", 0.6176, 0.4217, 0.5728], ["O", 0.3234, 0.3273, 0.0859], ["O", 0.9335, 0.0986, 0.6655], ["Hf", 0.3961, 0.8136, 0.3598], ["O", 0.0393, 0.1489, 0.8981], ["O", 0.2275, 0.6683, 0.9592], ["O", 0.104, 0.8531, 0.9401], ["O", 0.2965, 0.2512, 0.3457], ["O", 0.4668, 0.5104, 0.6502], ["O", 0.8145, 0.804, 0.464], ["Mg", 0.2996, 0.5858, 0.5757], ["O", 0.0503, 0.2437, 0.1235], ["O", 0.5184, 0.8469, 0.5011], ["O", 0.0146, 0.6718, 0.4107], ["Hf", 0.8567, 0.9383, 0.5948], ["Hf", 0.6711, 0.3621, 0.9656], ["Hf", 0.4993, 0.6189, 0.8177], ["O", 0.2083, 0.1499, 0.5772], ["O", 0.8165, 0.4256, 0.4589], ["O", 0.8433, 0.1302, 0.4253], ["O", 0.6287, 0.7702, 0.8019], ["Mg", 0.5504, 0.6436, 0.1435]]}, "run_times": ["r²SCAN and HSE06 on the channel in our DFT code, 2 runs (3 to 12 atoms): 8 to 30 s each on 16 vCPUs (AMD EPYC, Intel Xeon).", "melt, quench and vibrations of the glass with PET-MAD, 6 runs (98 atoms): 1,162 to 2,651 s each on 4 vCPUs (AMD EPYC, Intel Xeon).", "r²SCAN relaxation of the glass in our DFT code, 6 runs (98 atoms): 187 to 298 s each on 16 vCPUs (AMD EPYC).", "levels of the glass in our DFT code, once with HSE06 and twice with dielectric-dependent PBE0, 6 runs (98 atoms): 358 to 426 s each on 16 vCPUs (AMD EPYC).", "melt and quench of the film with PET-MAD, 16 runs (124 atoms): 1,850 to 2,844 s each on 4 vCPUs (AMD EPYC).", "relaxation of the sheet on the film with PET-MAD and D3, 16 runs (160 atoms): 450 to 684 s each on 4 vCPUs (AMD EPYC).", "r²SCAN+rVV10 relaxation of the stack in our DFT code, 16 runs (160 atoms): 81 to 270 s each on 16 vCPUs (AMD EPYC, Intel Xeon)."]}